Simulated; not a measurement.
{"material": "amorphous Ta₅₈Y₃₁Hf₁₁ oxide", "family": "amorphous high-κ oxides", "design": {"base": "Ta", "second": "Hf", "second_percent": 11, "third": "Y", "third_percent": 31, "fourth": null, "fourth_percent": 0, "nitrogen": 0}, "nominal_atomic_percent": {"Hf": 3.51, "O": 68.1, "Ta": 18.5, "Y": 9.89}, "method": "The learned potential PET-MAD-S 1.6 cooled 6 melts of about 99 atoms (starting temperature 4000 to 4500 K) at 89 to 99 K/ps, with its pressure corrected to DFT's, to 45% of their starting temperature, and then to 300 K in a few ps. r²SCAN+rVV10 then relaxed each glass's atoms and volume at 0 K. Springs kept the hot anions from pairing. So fast a quench leaves more disorder than a real glass has, and the composition may really crystallise or unmix. VASP then calculated the cells in r²SCAN+rVV10 at one k-point, without spin. A cell counts as relaxed if no force is over 0.15 eV/Å. A learned potential proposes how the ions follow a strain or a field, and directions in which it slides are pinned. That can leave one cell's modulus a fifth too high. The moduli are Voigt's averages, an upper bound. Neighbours are counted within 1.32 times the cation's usual distance to its three nearest anions, and their means are over the cations. The mean bond length averages each kind of bond's median. The formation energy is from the elements' crystals and molecules, whose runs had their own cutoff and k-meshes, with no correction. The electrons' responses are plain r²SCAN's. The spectrum is of independent electrons on a finer mesh, with the empty bands raised by HSE06's shift. Tauc's line is fitted where α is 30,000 to 200,000 per cm, and no gap is given where it ends well below the cells' lowest transitions. The index is at 633 nm, from ε∞ in a finite field, with that spectrum's dispersion.", "check_against_measurements": {"summary": "Against measurements on dense films and bulk glasses of oxides and oxynitrides, this method's mean error, and its root-mean-square error in a change, were: density 1% low and 5% (45 cases); Young's modulus 18% low and 21% (29 cases); index 1% high and 3% (34 cases); dielectric constant κ 3% low and 37% (76 cases); Tauc gap 13% low and 23% (31 cases, and 1 with no value). Over amorphous materials of all sorts, they were 1% high and 2% for 50 bond lengths, and 1% high and 13% for 53 coordination numbers. No formation energy or thermal conductivity was compared.", "properties": {"density": {"bar": "met", "least_change_taken_as_resolved": "12%"}, "Young's modulus": {"bar": "missed, with an error in a change of 21% (23% among films), against a bar of 11% and 64% for predicting no change", "least_change_taken_as_resolved": "26%"}, "refractive index": {"bar": "missed, with an error in a change of 4.1% among films, against a bar of 3.5% and 19% for predicting no change", "least_change_taken_as_resolved": "7%"}, "dielectric constant κ": {"bar": "missed, with an error in a change of 37% (45% among films), against a bar of 15% and 90% for predicting no change", "least_change_taken_as_resolved": "57%"}, "Tauc gap": {"bar": "missed, with an error in a change of 23%, against a bar of 9% and 39% for predicting no change", "least_change_taken_as_resolved": "26%"}, "mean bond length": {"bar": "missed, with an error in a change of 2.7% among films, against a bar of 2% and 22% for predicting no change", "least_change_taken_as_resolved": "4%"}, "mean coordination number": {"bar": "missed, with an error in a change of 13% (15% among films), against a bar of 10% and 69% for predicting no change", "least_change_taken_as_resolved": "17%"}}}, "density_g_per_cm3": {"mean": 7.423, "standard_error": 0.064, "cells": 6}, "youngs_modulus_gpa": {"mean": 112.236, "standard_error": 4.235, "cells": 6}, "refractive_index": {"mean": 2.077, "standard_error": 0.011, "cells": 4}, "static_dielectric_constant": {"mean": 19.013, "standard_error": 0.579, "cells": 4}, "tauc_gap_ev": {"mean": 4.806, "standard_error": 0.045, "cells": 4}, "mean_coordination": {"mean": 6.196, "standard_error": 0.051, "cells": 6}, "mean_bond_length_angstrom": {"mean": 2.107, "standard_error": 0.004, "cells": 6}, "formation_energy_ev_per_atom": {"mean": -3.373, "standard_error": 0.008, "cells": 6}, "reuss_lower_bound_on_youngs_modulus_gpa": 104.3, "neighbours": {"Hf": {"O": {"number": 6.333, "median_distance_angstrom": 2.105}}, "O": {"Hf": {"number": 0.33, "median_distance_angstrom": 2.105}, "Ta": {"number": 1.568, "median_distance_angstrom": 1.973}, "Y": {"number": 1.007, "median_distance_angstrom": 2.317}}, "Ta": {"O": {"number": 5.798, "median_distance_angstrom": 1.973}}, "Y": {"O": {"number": 6.881, "median_distance_angstrom": 2.317}}}, "spectrum": {"note": "Near and below the gap it includes the defect states that so fast a quench leaves.", "photon_energy_ev": [3.8, 4.3, 4.8, 5.3, 5.8, 6.3, 6.8, 7.3, 7.8], "epsilon_2": [0.0, 0.002, 0.043, 0.432, 1.566, 3.318, 4.489, 5.024, 4.894]}, "notes_on_the_results": {"remarks": ["HSE06's highest filled and lowest empty levels at Γ, which may be a defect's, lie 4.33, 4.44, 4.73, 4.97 eV apart in the cells. It puts the six levels on each side of the gap 1.07 eV further apart, on average, than r²SCAN does.", "Tauc's line is fitted to the cells' mean r²SCAN spectrum of independent electrons, raised by that much, where α is 30,000 to 200,000 cm⁻¹. α first reaches 10,000 cm⁻¹ at 5.00 eV and 100,000 cm⁻¹ at 5.55 eV.", "The cells' own indices are 2.077, 2.051, 2.074, 2.104, and those cells' mean density is 7.420 g/cm³."]}, "run_times": ["melt and quench on the learned potential PET-MAD-S 1.6 (with VASP's single points, to correct its pressure), 6 runs (97 to 101 atoms): 4,431 to 4,892 s each on 4 vCPUs (Intel Xeon).", "r²SCAN+rVV10 relaxation in VASP, 6 runs (97 to 101 atoms): 411 to 1,530 s each on 16 vCPUs (AMD EPYC, Intel Xeon).", "r²SCAN response to a field in VASP, 4 runs (97 to 101 atoms): 1,668 to 2,506 s each on 16 vCPUs (AMD EPYC).", "r²SCAN+rVV10 force constants in VASP, 4 runs (97 to 101 atoms): 524 to 927 s each on 16 vCPUs (AMD EPYC).", "r²SCAN+rVV10 elastic constants in VASP, 6 runs (97 to 101 atoms): 835 to 3,334 s each on 16 vCPUs (AMD EPYC, Intel Xeon).", "HSE06 levels in VASP, 4 runs (97 to 101 atoms): 295 to 432 s each on 16 vCPUs (AMD EPYC).", "r²SCAN optical spectrum in VASP, 4 runs (97 to 101 atoms): 516 to 1,090 s each on 16 vCPUs (AMD EPYC, Intel Xeon)."]}